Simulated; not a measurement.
{"what": "the Si 2p, Hf 4f and O 1s XPS lines at a defect", "defect": "a vacancy of O", "place": "2.6 Å into the amorphous SiO₂ from interface 3, the second interface of SiO₂ with HfO₂", "stack": "HfO₂/SiO₂ on Si(001)", "series": ["XPS lines: the O vacancy in a stack of HfO₂/SiO₂ on Si(001), by its depth at interface 4, the lower (001) face of Si under SiO₂"], "model": "The clean cell has 289 atoms and is 10.9 × 10.9 Å in the plane. It repeats 16 Å of Si, 6 Å of amorphous SiO₂, 10 Å of amorphous HfO₂ and 6 Å of amorphous SiO₂, with no vacuum. The cell is a periodic stack of 16 Å of Si(001), at its own r²SCAN lattice in the plane, and 10 Å of amorphous HfO₂, of about 9.5 g/cm³, with 6 Å of amorphous SiO₂ between them on each side. The channel's two faces have 24 Si–O and 4 Si–H bonds, and 2 Si–Si between their own atoms. The film has just enough oxygen to close every shell. The learned potentials NEP89 and PET-MAD melted the film and cooled it over about 160 ps, with restraints that kept the faces' chosen bonds, the layers and a small dipole, and kept it from crystallising. It was chosen from several such quenches for a clean gap and a weak field in the channel, in r²SCAN. r²SCAN made and undid 24 defects in it, to let it settle, and relaxed its atoms and its period. A real interface has many local structures, and this is only one model.", "method": "XPS binding energies by ΔSCF in VASP 6.6.1, with plane waves to 420 eV and PAW potentials, in the screened hybrid HSE06, the meta-GGA r²SCAN and the GGA PBEsol, each self-consistent. A binding energy is the total energy with one core electron taken from one atom, less the ground state's, with the atoms held. The valence electrons relax about the hole. The hole is spherical and has no spin, and the other core electrons are frozen, so there are no multiplets, spin–orbit splittings, satellites or widths. The structures were relaxed beforehand in our DFT code's HSE06. The runs have the one k-point (¼, ¼, ¼). The electron leaves the cell, and the hole's periodic images are removed by this study's own solution of Komsa and Pasquarello's model, with the layers' calculated optical permittivities. That leaves a lone hole at its nearest interface, with the thick layer on each side going on for ever, and with any layer of under 8.5 Å between them as it is. No layer has free carriers. The defect has the lowest form that a search found near its site, from starts that were built by rule or proposed by learned potentials. It's named as it was built, and its bonds show what it became. Only a few of the added and near atoms have a hole. Most near ones were picked for a bond to an added atom or for the largest change of their potential in our DFT code, so they aren't typical. Each charge has the spin that a search for lower electronic states found in our DFT code, and keeps it with the hole. Of the charges that stayed at the defect, those given are up to three that HSE06 has lowest as the Fermi level crosses the gap of Si, with the one at its top, and the neutral one of a bare O vacancy. None under −4 was tried, and those over +4 only for some impurities and added protons. The defect's own images are removed by that model too, with static permittivities, and its cell is lined up with the clean stack at the far atoms. The PAW files are H, Hf_sv_GW, O and Si_GW. VASP's warning from BRMIX comes once, as a charged cell's run starts from neutral atoms' densities, and is harmless there. Where mixing didn't settle, a run went on by direct minimisation, and any error from FEXCP is that first try's.", "known_errors": "Against measurements, this study's HSE06 values (r²SCAN's at metals) were off on average by 0.32 eV (28.4%) in 55 shifts of atoms at interfaces or defects (with the right sign in 50 of the 51 of 0.3 eV or more), 0.33 eV (12.1%) in 16 shifts between layers (with the right sign in 16 of the 16 of 0.3 eV or more) and 0.42 eV (42% of a typical shift of 1 eV) in 38 lines counted from another element's or from a metal's Fermi level. Our marks are 25% with nine right signs in ten for each of the first two groups, and 0.5 eV for the third. By those, the first misses. Without GeO₂'s values, whose miss led us to change Ge's PAW file, the first group was 0.29 eV (26.6%) off, and the first misses. 49 more measured values have no calculated one. A measured peak's assignment to a bonding is itself often inferred, and some were measured on another shell, as Ga's and Ge's 3d. Of the shifts in the first two groups, Si's 36 were 0.20 eV (10.8%) off; O's 12 were 0.50 eV (32.1%) off. As a test of the frozen core, HSE06's shifts between gas molecules were set against all-electron ΔSCF in PySCF: Si 2p was, on average over 5 shifts, 0.26 eV (12%) too large; Hf 4f was, on average over 3 shifts, 0.29 eV (21%) too large; O 1s was, on average over 15 shifts, 0.02 eV (1%) off. In r²SCAN, a cell of twice the area moved six shifts in three clean stacks by up to 0.04 eV (4% of a shift of 1 eV), and a 4 × 4 mesh of k-points by up to 0.01. A shift between two layers includes this model's interface dipole. Its error can only be judged from the band offsets, which have the functional's own error too. In our DFT code's HSE06 its barrier for holes from Si into amorphous SiO₂, as a mean over its interfaces, is 0.61 eV (14%) under the median of 4 laboratories' measurements. In our DFT code's HSE06 its barrier for holes from amorphous HfO₂ into amorphous SiO₂, as a mean over its interfaces, is 0.54 eV (53%) under the median of 2 laboratories' measurements. Over this study's defects the size checks average 0.02, 0.03 and 0.07 eV at charges 0, ±1 and ±2 (about 9, 3 and 6% of the initial-state changes), though far-reaching forms have none. At ±3 and ±4, where few have one, the correction for the defect's images averages 0.4 eV (25%). No higher charge has one, so those are the least sure. ", "notes": ["With the defect in charge +2, Si203 lies 1.5 Å from its own site in the clean stack; 4 bonds beyond the defect's own atoms have formed or broken, so the changes include a rearrangement of the stack.", "The Fermi levels given are this cell's. With the changes of HSE06's energies in a cell of twice the area, another charge is the lowest over 12% of the gap.", "A hole and its periodic images can pull an empty level under the filled ones, and the lowest state then has electrons in that level, which sudden photoemission need not put there. Where that happened or was likely, or the run didn't settle, the value is instead that of the state which direct minimisation reaches from the ground state's orbitals, with no empty bands, of which VASP warns. That is so in HSE06, r²SCAN and PBEsol for Hf283 in the clean stack, Hf176 in the clean stack, Hf136 in the clean stack and Hf266 in the clean stack, and in PBEsol for O212 in the clean stack and O142 in the clean stack, and in r²SCAN and PBEsol for O247 in the clean stack, and in r²SCAN for Si203 in charge +2.", "No value is given where the hole pulls an empty level under the filled ones, and draws electrons into it, which sudden photoemission need not do. That is so in PBEsol for Si203 in charge +2, and in HSE06, r²SCAN and PBEsol for O276 in charge +2.", "No value is given where a run didn't converge or gave no result. That is so in HSE06, r²SCAN and PBEsol for Hf266 in charge +2 and Hf266 in charge 0."], "conventions": "A shift is positive where the binding energy is higher, and counts from a layer's mean line in the clean stack: Si 2p from that of the Si, Hf 4f from that of the amorphous HfO₂ and O 1s from that of the amorphous SiO₂ between interfaces 1 and 2. A mean line is that of the layer's regular inner atoms, with their mean initial state and the mean screening of up to three of them. A shift's initial-state part is that of the core's Kohn–Sham level in the ground state, and its final-state part is the rest, which comes from how the hole is screened. Each binding energy is calculated as a difference from the same line in a gas, and put on an absolute scale by the measured Si 2p at 107.3 eV in SiH₄ (as given in Ozaki, arXiv:1607.05544, 2016) and O 1s at 539.9 eV in H₂O (as given in Huang, J. Chem. Theory Comput., 20, 7990, 2024). A shift uses no measured value. The valence edge of Si is its bulk's, at the layer's middle in the clean stack, in each functional's own bands, and a crystal's includes spin–orbit coupling. Its distance from this cell's last filled level is our DFT code's, with r²SCAN's for PBEsol. A measurement from the Fermi level is higher by that level's height over the edge. An IAO charge is an atom's charge in our DFT code's intrinsic atomic orbitals, in HSE06, without the hole. Atoms keep their numbers in the clean stack. A depth counts from the plane that divides two layers, which an interface's own atoms can lie on either side of. Interface 1 is the upper (001) face of Si under SiO₂. Interface 2 is the first interface of SiO₂ with HfO₂. Interface 3 is the second interface of SiO₂ with HfO₂. Interface 4 is the lower (001) face of Si under SiO₂. Added atoms follow the last. A change is an atom's binding energy with the defect, less its own in the clean stack. Places in Å count from the defect's centre, with z across the layers. In the model of the images the defect is three Gaussian charges of either sign, at that centre and 4 Å above and below it, which add up to its own and are fitted to the far atoms' levels. A size check is what a cell of twice the area, relaxed again, would add to a line's initial-state part, going by the potential at that atom in our DFT code's HSE06. The values don't include it.", "mean_lines_of_the_clean_stack": [{"line": "Si 2p", "layer": "Si", "inner_atoms": 64, "of_which_a_hole_counts_in_the_mean": 1, "shift_eV": "the zero", "Si 2p binding energy from the valence edge of Si, eV": {"HSE06": 99.13, "r²SCAN": 99.28, "PBEsol": 99.59}, "standard_deviation_of_their_initial_state_shifts_in_PBEsol_eV": 0.07, "slope_of_the_layer's_initial_state_shifts_along_z_in_PBEsol_eV_per_nm": 0.03, "part of the line that is screening by the other layers, in the continuum model, eV": 0.02}, {"line": "Si 2p", "layer": "amorphous SiO₂ between interfaces 1 and 2", "inner_atoms": 9, "of_which_a_hole_counts_in_the_mean": 3, "shift_eV": {"HSE06": 3.74, "r²SCAN": 3.83, "PBEsol": 3.45}, "Si 2p binding energy from the valence edge of Si, eV": {"HSE06": 102.87, "r²SCAN": 103.11, "PBEsol": 103.04}, "standard_deviation_of_their_initial_state_shifts_in_PBEsol_eV": 0.21, "slope_of_the_layer's_initial_state_shifts_along_z_in_PBEsol_eV_per_nm": -0.34, "part of the line that is screening by the other layers, in the continuum model, eV": -0.54}, {"line": "O 1s", "layer": "amorphous SiO₂ between interfaces 1 and 2", "inner_atoms": 14, "of_which_a_hole_counts_in_the_mean": 3, "shift_eV": "the zero", "O 1s binding energy from the valence edge of Si, eV": {"HSE06": 531.96, "r²SCAN": 532.28, "PBEsol": 532.44}, "standard_deviation_of_their_initial_state_shifts_in_PBEsol_eV": 0.16, "slope_of_the_layer's_initial_state_shifts_along_z_in_PBEsol_eV_per_nm": -0.34, "part of the line that is screening by the other layers, in the continuum model, eV": -0.54}, {"line": "Hf 4f", "layer": "amorphous HfO₂", "inner_atoms": 13, "of_which_a_hole_counts_in_the_mean": 3, "shift_eV": "the zero", "Hf 4f binding energy from the valence edge of Si, less that of gaseous HfF₄ from the vacuum, eV": {"HSE06": -8.32, "r²SCAN": -8.02, "PBEsol": -7.92}, "standard_deviation_of_their_initial_state_shifts_in_PBEsol_eV": 0.19, "slope_of_the_layer's_initial_state_shifts_along_z_in_PBEsol_eV_per_nm": 0.02, "part of the line that is screening by the other layers, in the continuum model, eV": 0.01}, {"line": "O 1s", "layer": "amorphous HfO₂", "inner_atoms": 27, "of_which_a_hole_counts_in_the_mean": 3, "shift_eV": {"HSE06": -1.33, "r²SCAN": -1.4, "PBEsol": -1.32}, "O 1s binding energy from the valence edge of Si, eV": {"HSE06": 530.63, "r²SCAN": 530.88, "PBEsol": 531.12}, "standard_deviation_of_their_initial_state_shifts_in_PBEsol_eV": 0.23, "slope_of_the_layer's_initial_state_shifts_along_z_in_PBEsol_eV_per_nm": 0.02, "part of the line that is screening by the other layers, in the continuum model, eV": 0.01}, {"line": "Si 2p", "layer": "amorphous SiO₂ between interfaces 3 and 4", "inner_atoms": 8, "of_which_a_hole_counts_in_the_mean": 3, "shift_eV": {"HSE06": 3.92, "r²SCAN": 4.01, "PBEsol": 3.61}, "Si 2p binding energy from the valence edge of Si, eV": {"HSE06": 103.06, "r²SCAN": 103.29, "PBEsol": 103.2}, "standard_deviation_of_their_initial_state_shifts_in_PBEsol_eV": 0.54, "slope_of_the_layer's_initial_state_shifts_along_z_in_PBEsol_eV_per_nm": -0.11, "part of the line that is screening by the other layers, in the continuum model, eV": -0.56}, {"line": "O 1s", "layer": "amorphous SiO₂ between interfaces 3 and 4", "inner_atoms": 16, "of_which_a_hole_counts_in_the_mean": 3, "shift_eV": {"HSE06": 0.06, "r²SCAN": 0.05, "PBEsol": 0.03}, "O 1s binding energy from the valence edge of Si, eV": {"HSE06": 532.02, "r²SCAN": 532.33, "PBEsol": 532.47}, "standard_deviation_of_their_initial_state_shifts_in_PBEsol_eV": 0.33, "slope_of_the_layer's_initial_state_shifts_along_z_in_PBEsol_eV_per_nm": -0.11, "part of the line that is screening by the other layers, in the continuum model, eV": -0.53}], "the_same_atoms_in_the_clean_stack": [{"atom": "Si203", "place": "2.5 Å into the amorphous SiO₂ from interface 4", "bonds_angstrom": {"O157": 1.613, "O180": 1.621, "O113": 1.626, "O155": 1.638}, "iao_charge": 1.78, "Si 2p shift, eV": {"HSE06": 2.78, "r²SCAN": 2.89, "PBEsol": 2.54}, "parts_of_PBEsol's_shift_eV": {"initial_state": 0.75, "final_state": 1.79}}, {"atom": "Hf266", "place": "0.8 Å into the amorphous SiO₂ from interface 3", "bonds_angstrom": {"O184": 1.947, "O155": 1.991, "O187": 2.084, "O145": 2.112, "O219": 2.16, "O192": 2.489}, "iao_charge": 1.65, "Hf 4f shift, eV": {"HSE06": 0.47, "r²SCAN": 0.46, "PBEsol": 0.45}, "parts_of_PBEsol's_shift_eV": {"initial_state": 0.22, "final_state": 0.23}}, {"atom": "O276", "place": "2.8 Å into the amorphous SiO₂ from interface 4", "bonds_angstrom": {"Si131": 1.658, "Si243": 1.666}, "bond_angles_degrees": [165], "iao_charge": -0.89, "O 1s shift, eV": {"HSE06": 0.5, "r²SCAN": 0.48, "PBEsol": 0.45}, "parts_of_PBEsol's_shift_eV": {"initial_state": 0.71, "final_state": -0.26}}], "with_the_defect": [{"charge": "+2", "net_spin_moment_mu_B": 0, "Fermi levels at which our DFT code's HSE06 has it lowest of the charges that stayed at the defect, in eV over the valence edge of Si where that layer comes nearest, in a gap of 1.13 eV": [0.0, 0.34], "place": "2.6 Å into the amorphous SiO₂ from interface 3", "new_bonds_angstrom": {"Si203–O276": 1.85}, "broken_bonds_angstrom": {"Hf126–O187": 3.1, "O133–Hf202": 2.95, "Hf150–O178": 2.97, "Hf250–O258": 3.1}, "atoms_with_a_hole": [{"atom": "Si203", "which": "3.1 Å from the defect's centre", "place": "2.2 Å into the amorphous SiO₂ from interface 4", "bonds_angstrom": {"O157": 1.577, "O180": 1.587, "O113": 1.592, "O276": 1.852}, "iao_charge": 1.78, "Si 2p shift, eV": {"HSE06": 4.63, "r²SCAN": 4.66}, "change_eV": {"HSE06": 1.85, "r²SCAN": 1.77}, "size_check_eV": 0.1}, {"atom": "Hf266", "which": "2.3 Å from the defect's centre", "place": "0.6 Å into the amorphous SiO₂ from interface 3", "bonds_angstrom": {"O184": 1.919, "O219": 1.927, "O187": 1.991, "O145": 2.124, "O192": 2.395}, "iao_charge": 1.66, "size_check_eV": 0.05}, {"atom": "O276", "which": "4.8 Å from the defect's centre", "place": "2.3 Å into the amorphous SiO₂ from interface 4", "bonds_angstrom": {"Si131": 1.84, "Si203": 1.852, "Si243": 1.854}, "bond_angles_degrees": [113, 116, 130], "iao_charge": -0.82, "size_check_eV": 0.09}], "near_atoms_angstrom": {"Hf266": [0.78, 0.62, -2.04], "O145": [1.29, -1.42, -1.77], "O184": [-0.91, -0.2, -2.45], "O157": [-0.8, -2.5, -0.37], "O187": [-0.14, 2.28, -1.44], "O110": [0.48, -0.14, 2.93], "Si203": [-1.71, -2.42, 0.91], "O180": [-2.84, -1.3, 0.85], "O171": [-3.06, 0.77, -0.77], "Hf278": [-0.73, -2.24, -2.35], "O113": [-0.99, -2.33, 2.32], "H114": [2.18, 1.56, 2.22], "Si154": [-3.6, 0.15, 0.6], "Si198": [2.95, -1.55, -1.73], "O192": [3.12, 0.1, -2.11], "Si3": [-0.51, -1.3, 3.56], "Si4": [1.54, 1.03, 3.46], "O276": [-2.45, -4.11, 0.73]}, "PBEsol's initial-state changes of the near atoms' lines, with no hole, eV": {"Hf266 4f": 0.81, "O145 1s": 0.88, "O184 1s": 0.59, "O157 1s": 0.98, "O187 1s": 0.43, "O110 1s": 0.62, "Si203 2p": 1.74, "O180 1s": 1.28, "O171 1s": 0.42, "Hf278 4f": 0.55, "O113 1s": 1.27, "Si154 2p": 0.68, "Si198 2p": 0.49, "O192 1s": 0.7, "Si3 2p": 0.71, "Si4 2p": 0.54}}, {"charge": "0", "net_spin_moment_mu_B": 0, "Fermi levels at which our DFT code's HSE06 has it lowest of the charges that stayed at the defect, in eV over the valence edge of Si where that layer comes nearest, in a gap of 1.13 eV": [0.34, 1.13], "place": "2.6 Å into the amorphous SiO₂ from interface 3", "atoms_with_a_hole": [{"atom": "Si203", "which": "1.4 Å from the defect's centre", "place": "2.6 Å into the amorphous SiO₂ from interface 4", "bonds_angstrom": {"O157": 1.662, "O180": 1.665, "O113": 1.669, "Hf266": 3.085}, "iao_charge": 1.04, "Si 2p shift, eV": {"HSE06": 1.4, "r²SCAN": 1.46, "PBEsol": 1.28}, "parts_of_PBEsol's_shift_eV": {"initial_state": 0.1, "final_state": 1.18}, "change_eV": {"HSE06": -1.38, "r²SCAN": -1.43, "PBEsol": -1.26}, "parts_of_PBEsol's_change_eV": {"initial_state": -0.65, "final_state": -0.61}, "size_check_eV": -0.01}, {"atom": "Hf266", "which": "2.0 Å from the defect's centre", "place": "0.7 Å into the amorphous SiO₂ from interface 3", "bonds_angstrom": {"O184": 1.913, "O145": 2.062, "O187": 2.078, "O219": 2.106, "O192": 2.508, "Si203": 3.085}, "iao_charge": 1.5, "size_check_eV": -0.01}, {"atom": "O276", "which": "5.5 Å from the defect's centre", "place": "2.8 Å into the amorphous SiO₂ from interface 4", "bonds_angstrom": {"Si131": 1.656, "Si243": 1.665}, "bond_angles_degrees": [166], "iao_charge": -0.89, "O 1s shift, eV": {"HSE06": 0.48, "r²SCAN": 0.47, "PBEsol": 0.43}, "parts_of_PBEsol's_shift_eV": {"initial_state": 0.69, "final_state": -0.26}, "change_eV": {"HSE06": -0.02, "r²SCAN": -0.02, "PBEsol": -0.02}, "parts_of_PBEsol's_change_eV": {"initial_state": -0.01, "final_state": -0.01}, "size_check_eV": -0.02}], "near_atoms_angstrom": {"Si203": [-0.84, -1.03, 0.49], "Hf266": [0.61, 0.27, -1.89], "O180": [-2.4, -0.6, 0.88], "O113": [-0.46, -1.66, 1.99], "O157": [-0.98, -2.42, -0.41], "O145": [1.33, -1.66, -1.79], "O184": [-1.03, -0.45, -2.56], "O187": [-0.22, 2.17, -2.05], "O110": [0.7, 0.32, 3.05], "O171": [-3.13, 1.1, -0.9], "Hf278": [-0.96, -2.49, -2.33], "Si3": [-0.3, -0.91, 3.42], "Si154": [-3.51, 0.51, 0.55], "O192": [3.1, -0.04, -2.06], "Si198": [2.99, -1.68, -1.69], "H114": [2.45, 2.02, 2.36], "O219": [0.98, 0.84, -3.89], "O276": [-2.8, -4.77, 0.27]}, "PBEsol's initial-state changes of the near atoms' lines, with no hole, eV": {"Si203 2p": -0.65, "Hf266 4f": 0.33, "O180 1s": -0.33, "O113 1s": -0.36, "O157 1s": -0.17, "O145 1s": 0.15, "O184 1s": 0.26, "O187 1s": 0.07, "O110 1s": -0.07, "O171 1s": -0.03, "Hf278 4f": -0.13, "Si3 2p": -0.12, "Si154 2p": -0.14, "O192 1s": 0.0, "Si198 2p": 0.01, "O219 1s": 0.23}}], "agreement_of_the_functionals_on_the_changes": {"margin": 0.1, "all methods": {"on_each_atom's_sign": {"agree": 2, "disagree": 0, "too_close_to_tell": 1}, "on_each_pair's_order": {"agree": 3, "disagree": 0}}, "r²SCAN against HSE06": {"on_each_atom's_sign": {"agree": 2, "disagree": 0, "too_close_to_tell": 1}, "on_each_pair's_order": {"agree": 3, "disagree": 0}, "mean_difference": -0.0433, "mean_absolute_difference_as_percent_of_the_mean_size": 4.0, "mean_absolute_difference_in_changes_between_atoms_as_percent_of_their_mean_size": 2.5}, "PBEsol against HSE06": {"on_each_atom's_sign": {"agree": 1, "disagree": 0, "too_close_to_tell": 1}, "on_each_pair's_order": {"agree": 1, "disagree": 0}, "mean_difference": 0.06, "mean_absolute_difference_as_percent_of_the_mean_size": 8.6, "mean_absolute_difference_in_changes_between_atoms_as_percent_of_their_mean_size": 8.8}}, "median minutes for one hole on 32 CPUs, with each functional starting from the last one's orbitals": {"PBEsol": 8.8, "r²SCAN": 10.0, "HSE06": 70.5}, "run_times": ["single points of the ground state in VASP, in PBEsol, then r²SCAN, then HSE06, 3 runs (288 to 289 atoms): 4,822 to 7,278 s each on 32 vCPUs (AMD EPYC).", "single points with a core hole in VASP, in PBEsol, then r²SCAN, then HSE06, 22 runs (288 to 289 atoms): 4,092 to 15,198 s each on 32 vCPUs (AMD EPYC, Intel Xeon).", "single points with a core hole and no empty bands in VASP, from PBEsol's ground state, in PBEsol, then r²SCAN, then HSE06, 4 runs (289 atoms): 19,637 to 24,593 s each on 32 vCPUs (AMD EPYC, Intel Xeon).", "single points with a core hole and no empty bands in VASP, from PBEsol's ground state, in PBEsol, 2 runs (289 atoms): 445 to 463 s each on 32 vCPUs (AMD EPYC).", "single points with a core hole and no empty bands in VASP, from PBEsol's ground state, in PBEsol, then r²SCAN, 4 runs (288 to 289 atoms): 1,082 to 2,603 s each on 32 vCPUs (AMD EPYC)."]}